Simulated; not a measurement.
{"property": "core-level binding energies and their shifts (XPS)", "surface": "bare TiN(100)", "species": "GaCl3 (gallium trichloride), adsorbed whole. 3 of its Cl are each bonded to 1 Ti of the surface; its Ga is bonded to 1 Ti of the surface.", "series": ["Core levels after adsorption of compounds of Ga on bare TiN(100), changing the ligands", "Core levels after adsorption of the compounds MCl3 on bare TiN(100), changing the central atom M", "Core levels after adsorption of GaCl3 on the metals, nitrides and oxides that meet in selective deposition, changing the surface"], "slab": "The slab was cut from the bulk crystal, with 4 atomic layers. The lowest 2 are held at the bulk's places. Here its cell has 52 Ti, 52 N, Ga and 3 Cl in all, on 1.16 nm², which makes 0.86 of the added species per nm².", "definition": "A binding energy is the energy that takes one electron out of that atom's core shell, with the other electrons relaxed and the nuclei held, as in the main line of an X-ray photoelectron spectrum (XPS). It counts from the Fermi level. For a shift from a gas, the clean face's work function is added. A shift is this line less the other, so that a positive one is a higher binding energy. Its initial-state part is the change in the depth of the shell's Kohn–Sham level without a hole, and its final-state part is the rest, which is negative where the hole is better screened. Satellites, multiplets and vibrations are left out.", "method": "Plane-wave PAW DFT in VASP 6.6.1, in r²SCAN, RPBE and PBEsol, all on that one structure, with a cutoff of 450 eV, real-space projectors, Gaussian smearing of 0.15 eV, a Γ-centred 3×3 mesh, and the Coulomb kernel cut off across the vacuum. The PAW files are Ti_sv, N_GW, Ga_d and Cl_GW. Each energy is the difference of two self-consistent total energies, with and without the hole (ΔSCF). The hole is spherical and has no spin, and the rest of the core is frozen. The runs have no spin. The electron goes to the Fermi level. Our own classical correction, for a charge and its mirror image with the calculated dipole, takes out the repulsion of the hole's periodic images. Charges are Bader's, from critic2, and count the hole's own. They're only a rough guide to a shift, since a hole makes its atom's basin swell, and the border between two atoms of one element moves easily. So a species' gain of Bader electrons overstates what the hole draws from the slab, most of all where its atom is bonded to the surface. A bond here is a distance within about 0.4 Å of the sum of two covalent radii.", "scale": "The calculation gives only differences, so each functional is made to match one measured line of each element, which no shift depends on: Ga 2p3/2 at 1116.4 eV from the Fermi level in gallium (as given by the X-Ray Data Booklet); Cl 2p3/2 at 207.39 eV in HCl gas (as given by Beach, 1985); Ti 2p3/2 at 453.8 eV from the Fermi level in titanium (as given by the X-Ray Data Booklet); N 1s at 405.52 eV in NH3 gas (as given by Jana and Herbert, 2023).", "known_errors": "Our lab check was on faces of metals, clean and with atoms or small molecules. r²SCAN missed 19 measured shifts of the substrate's own top atoms by 0.07 eV on average, or 20% of their mean size (RPBE by 0.06 eV and PBEsol by 0.06 eV), and by 0.1 at most, and had the right sign in 15 of the 15 of 0.2 eV or more. It missed 34 binding energies by 0.20 eV on average, or 0.05% (RPBE by 0.26 eV and PBEsol by 0.27 eV), and by 0.7 at most. In a change of those from one species or surface to another it missed by 0.29 eV, or 23% of the changes' mean size. That met our own marks. It had no case like this one, with such a species on this sort of substrate, so these values' errors may be larger. The scale of Ga and Ti is set in a metallic crystal, and carries over to other materials less well. On such scales r²SCAN's binding energies of gases were off from measurements by -0.1 to +0.1 eV for Sn, -1.2 to -0.3 eV for Ti, -1.1 to -0.3 eV for Cr, +0.3 to +0.4 eV for Fe and +0.2 to +0.9 eV for Co (at most 0.3%), and no other element was tested. A distance between such a line and another element's has that error too, and shifts between like compounds should be surer. On the molecules by which we chose the PAW files, r²SCAN's shifts differed on average from those of all-electron PySCF, whose whole core relaxes, by 0.04 eV for Ga (2%; 4 molecules; 0.29 eV in the final-state part alone), 0.09 eV for Cl (3%; 7 molecules; 0.03 eV in the final-state part alone), 0.09 eV for Ti (3%; 3 molecules; 0.10 eV in the final-state part alone) and 0.04 eV for N (1%; 8 molecules; 0.02 eV in the final-state part alone). In tests on Al, Cu or Ru, a line moved by 0.02 eV on average and 0.07 at most with the holes twice as far apart, at the same coverage (6 holes, in PBEsol); by 0.01 eV on average and 0.02 at most with a finer k-mesh (6 holes, in PBEsol); by 0.04 eV on average and 0.14 at most with a cutoff of 600 eV and exact projectors (6 holes, in r²SCAN). At the top of a tall species the holes' distance moved one by 0.11 eV. No thicker slab of a metal was tested. No shift of a surface species from a free molecule was checked against measurements, and such a one also has the error of the face's vacuum level. The lines are for this coverage, and include the field of the species in the other cells. In three PBEsol tests outside metals, a quarter of the coverage moved a line by 0.14 to 0.37 eV, or 14 to 27% of the species' change to the vacuum level. A line also depends on its structure: bonds 0.02 Å shorter moved one molecule's Hf 4f by 0.22 eV.", "doubts_on_the_structure": ["It counts as whole, but has 3 Ga–Cl bonds stretched by over 18%, and so has gone part of the way to a reaction."], "substrate": {"about": "Its own lines are of a hole in a supercell of 128 atoms of the bulk crystal, at the slab's calculated lattice. The scales' crystals have lattices of their own, so even a pure metal's line can differ a little from the one that sets its scale.", "binding_energy_eV": {"Ti 2p3/2": {"r²SCAN": 454.73, "RPBE": 454.75, "PBEsol": 454.76}, "N 1s": {"r²SCAN": 397.22, "RPBE": 397.22, "PBEsol": 397.43}}, "clean_face's_work_function_eV": {"r²SCAN": 2.71, "RPBE": 2.63, "PBEsol": 2.91}, "work_function_with_the_species_in_r²SCAN_eV": 4.33}, "lines": [{"line": "Ga 2p3/2", "atom": "Ga1", "which_is": "Ga in GaCl3, bonded to Cl, and to Ti of the surface", "atoms_like_it_with_itself": 1, "bond_lengths_ang": {"Cl": [2.54], "surface Ti": [2.98]}, "height_over_the_clean_face's_outermost_heavy_atom_ang": 2.4, "binding_energy_eV": {"r²SCAN": 1117.35, "RPBE": 1117.21, "PBEsol": 1117.18}, "in_r²SCAN": {"bader_charge_without_and_with_the_hole_e": [0.69, 0.88], "species'_gain_of_bader_electrons_with_the_hole": 0.75, "correction_for_the_hole's_images_already_included_eV": -0.01}}, {"line": "Cl 2p3/2", "atom": "Cl2", "which_is": "Cl in GaCl3, bonded to Ti of the surface", "atoms_like_it_with_itself": 2, "bond_lengths_ang": {"surface Ti": [2.45]}, "height_over_the_clean_face's_outermost_heavy_atom_ang": 2.4, "binding_energy_eV": {"r²SCAN": 198.17, "RPBE": 198.15, "PBEsol": 198.15}, "in_r²SCAN": {"bader_charge_without_and_with_the_hole_e": [-0.69, -0.04], "species'_gain_of_bader_electrons_with_the_hole": 0.45, "correction_for_the_hole's_images_already_included_eV": -0.04}}, {"line": "Cl 2p3/2", "atom": "Cl3", "which_is": "Cl in GaCl3, bonded to Ga, and to Ti of the surface", "atoms_like_it_with_itself": 1, "bond_lengths_ang": {"Ga": [2.54], "surface Ti": [2.45]}, "height_over_the_clean_face's_outermost_heavy_atom_ang": 2.5, "binding_energy_eV": {"r²SCAN": 198.48, "RPBE": 198.43, "PBEsol": 198.43}, "in_r²SCAN": {"bader_charge_without_and_with_the_hole_e": [-0.66, -0.02], "species'_gain_of_bader_electrons_with_the_hole": 0.47, "correction_for_the_hole's_images_already_included_eV": -0.04}}, {"line": "Ti 2p3/2", "atom": "Ti4", "which_is": "surface Ti bonded to 5 N, and to Cl of the species", "atoms_like_it_with_itself": 3, "bond_lengths_ang": {"N": [2.08, 2.12, 2.12, 2.14, 2.19], "species Cl": [2.45]}, "height_over_the_clean_face's_outermost_heavy_atom_ang": 0.0, "binding_energy_eV": {"r²SCAN": 455.02, "RPBE": 454.99, "PBEsol": 454.99}, "shifts": [{"from": "the substrate's own line", "eV": {"r²SCAN": 0.29, "RPBE": 0.24, "PBEsol": 0.23}, "initial-state_part_in_r²SCAN_eV": 0.39, "final-state_part_in_r²SCAN_eV": -0.1}], "in_r²SCAN": {"bader_charge_without_and_with_the_hole_e": [1.89, 1.51], "range_of_the_like_atoms'_initial-state_shifts_from_this_one_eV": [0.0, 0.11], "correction_for_the_hole's_images_already_included_eV": 0.0}}, {"line": "Ti 2p3/2", "atom": "Ti5", "which_is": "surface Ti bonded to 5 N, and to Ga of the species", "atoms_like_it_with_itself": 1, "bond_lengths_ang": {"N": [2.04, 2.11, 2.12, 2.12, 2.12], "species Ga": [2.98]}, "height_over_the_clean_face's_outermost_heavy_atom_ang": -0.1, "binding_energy_eV": {"r²SCAN": 454.87, "RPBE": 454.85, "PBEsol": 454.85}, "shifts": [{"from": "the substrate's own line", "eV": {"r²SCAN": 0.14, "RPBE": 0.1, "PBEsol": 0.09}, "initial-state_part_in_r²SCAN_eV": 0.21, "final-state_part_in_r²SCAN_eV": -0.07}], "in_r²SCAN": {"bader_charge_without_and_with_the_hole_e": [1.81, 1.43], "correction_for_the_hole's_images_already_included_eV": 0.0}}], "agreement_of_the_functionals": {"shifts_whose_sign_they_agree_on": 1, "shifts_whose_sign_they_disagree_on": 0, "other_shifts_within_0.1_eV_of_zero_in_one_or_more": 1, "their_mean_span": "0.06 eV, or 25% of the shifts' mean size"}, "clean_face's_top_atoms'_binding_energies_in_r²SCAN_eV": ["Ti bonded to 5 N, 0.2 Å deep: 454.80", "Ti bonded to 6 N, 2.2 Å deep: 454.55"], "structure": {"about": "In Å, with z along the outward normal. The atoms with lines are numbered, and the rest of the species and the slab's nearest atoms follow.", "cell_ang": [[10.77, 0.0, 0.0], [0.0, 10.77, 0.0], [0.0, 0.0, 19.0]], "atoms": ["Ga1 0.00 0.00 0.00", "Cl2 -0.07 2.65 -0.01", "Cl3 2.49 0.50 0.06", "Ti4 0.91 -2.05 -2.42", "Ti5 -1.60 -0.31 -2.50", "Cl 0.95 -2.47 -0.01", "N -1.58 -0.31 -4.54", "N 1.32 -4.08 -2.51", "N -3.67 -0.73 -2.42", "N 0.89 -1.97 -4.53", "N -1.19 -2.40 -2.46", "N -2.02 1.76 -2.46", "N 2.98 -1.58 -2.47", "N 0.48 0.10 -2.39", "Ti 0.06 2.25 -2.42", "Ti 2.55 0.51 -2.39", "Ti 0.49 0.10 -4.52", "Ti -3.65 -0.73 -4.56", "Ti -1.98 1.75 -4.57", "Ti 3.39 -3.64 -2.56", "Ti -1.16 -2.37 -4.57", "Ti -0.77 -4.46 -2.57", "Ti 1.31 -4.02 -4.59", "Ti -4.08 1.34 -2.56", "Ti 2.94 -1.54 -4.57", "Ti -3.25 -2.80 -2.56", "N -0.36 -6.49 -2.50", "N 2.14 2.60 -2.48", "N -6.14 0.93 -2.44"]}, "run_times": ["the ground state of a slab in VASP, in PBEsol and then RPBE and then r²SCAN (108 atoms): 3,003 s on 16 vCPUs (AMD EPYC).", "a core hole of a slab in VASP, in PBEsol and then RPBE and then r²SCAN, 5 runs (108 atoms): 2,600 to 3,949 s each on 16 vCPUs (AMD EPYC)."]}